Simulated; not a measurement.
{"stack_from_the_bottom_up": "Ir(111) | about 15 Å of melt-quenched TiN | Ir(111)", "subject": "The electrical resistance and the adhesion of a thin melt-quenched film between two conductors, as at the floor of a via in a chip's wiring.", "series": ["Conductors on both sides of about 15 Å of melt-quenched TiN (what changes is the conductor)", "Films of melt-quenched TiN between two crystals of Ir(111) (what changes is the film's thickness)"], "method": {"structure": "Plane-wave PAW r²SCAN in our DFT code, at 0 K, with a smooth cutoff centred on 570 eV and no spin–orbit coupling. The slab has 224 atoms and 77 Å², with vacuum beyond it and a dipole correction. Its crystals share one plane lattice, at which each bulk was relaxed along the normal. Each lead's outer planes keep that bulk's spacing, and the upper ones move as one block. The rest was relaxed with 12 k-points in the plane and 0.2 eV of Gaussian smearing, without spin.", "search": "The film's atoms were placed at random and heated to 4750 K between frozen leads, at a chosen density, on the learned potential PET-MAD-XS. It was cooled at once or within up to 7 ps (with every mass set to 40 u), and then briefly warmed to 700 K with the leads and its thickness free. Of 45 such quenches, PET-MAD picked the lowest that kept both leads whole and were nowhere much ordered, or else the least ordered. r²SCAN relaxed 3, which can order one further, and its lowest is given. So they're small samples of a very fast quench, chosen against order, and neither the film's lowest form nor a deposited film.", "resistance": "Landauer transmission at zero bias between two semi-infinite perfect crystals, from plane-wave PAW DFT in our DFT code, in r²SCAN, PBEsol and LAK (the meta-GGA of Lebeda, Aschebrock and Kümmel), all on one structure. The junction's potential comes from a slab of 344 atoms, with about 15 Å or more of each crystal, k-points that span 38 Å or more, a Gaussian smearing of 0.1 eV and no search for lower electronic states. Each crystal's potential comes from a bulk run of its own. The plane waves fade out smoothly around 570 eV in r²SCAN, 480 eV in PBEsol and 570 eV in LAK. The conductance per area, G, is averaged over the electrons' energies at 300 K, with the atoms at rest, and is summed over 74 inequivalent k-points in r²SCAN, on a fixed mesh of 12×12. With G₁ and G₂ the perfect crystals' ballistic conductances, the specific resistance is 1/G − (1/G₁ + 1/G₂)/2, a formula that takes the arriving electrons' directions to be randomised. 1 fΩ m² is 10⁻¹⁵ Ω m².", "adhesion": "The stack is parted at the weakest rigid cut that was found, which may run through the film, along one of its faces or just inside a lead. The rigid work of separation leaves each half's atoms as they were. The potentials ranked 63 partings, and r²SCAN their best 3. The relaxed work is the same cut's, and is lowered by any energy that the quenched film frees by rearranging, so that cut or another may relax to much less. The whole film is also parted rigidly from each lead, which strips off any of its light atoms that have bonded to that lead, and can leave one with no neighbour. Each half keeps the stack's plane lattice, and for the relaxed work was shaken and relaxed by r²SCAN, with no search for reconstructions. The energies are single points with 24 k-points and 0.15 eV of smearing, extrapolated to none, each with a search for lower electronic states, which tries other magnetic orders in r²SCAN only. PBEsol and RPBE use r²SCAN's structures, scaled evenly to their own mean volume of the two leads."}, "checks_and_errors": {"resistance": "This method missed its lab check. On sharp joins of 27 pairs of elemental metals, the main method differed from the resistances measured in cold, mostly sputtered multilayers by a factor of 1.8 on average, with 16 too high, and several off by over threefold. A magnet counted by a quarter of the sum of its two spins' resistances. Without the 4 pairs that mix most in those samples the mean factor was 1.6. Where two pairs' measurements differ by over 75%, it ordered them rightly 83% of the time. Through a layer of h-BN it was many orders of magnitude under the one measurement, whose transferred sheet may not have been in clean contact. We found no usable measurement for a conducting liner, a residue or a compound's join. As a second code, SIESTA with TBtrans repeated 88 of our smaller junctions in PBEsol, on the same structures and by the same formula. Of those, 53 had a liner or residue, and 81 were drawn at random. It gave no result on 2 more. It hadn't finished 2 more. Our DFT code's whole resistance differed from SIESTA's by a median 1.9%, and by at most 17%.", "adhesion": "Works of adhesion missed our lab check, on 12 similar pairs, nearly all with Cu. Clean cells at 0 K differed from the measurements, most of which were made hot, by 99% of their size on average (10 too high).", "our_tests_of_these_stacks": "In 12 stacks without a quenched film, longer leads with refined k-points moved the resistance by under 4%, but by 9% through graphene, and in eight denser k-points moved the work by under 1%. The other samples show how much the arrangement matters. No wider repeat or slower quench was tried.", "limits": "Each sample is one small periodic patch, whose atoms are at rest. Semilocal functionals can make an oxide or a nitride conduct too well."}, "layers_in_r²SCAN": {"lower Ir": {"crystal": "fcc", "surface_cells": 12, "principal_strains_in_the_plane_percent": [0.0, 0.0], "strain_along_the_normal_percent": 0.0}, "TiN": {"atoms": {"Ti": 52, "N": 52}, "atoms_per_nm2": 135.4, "range_of_their_heights_A": 13.23}, "upper Ir": {"crystal": "fcc", "surface_cells": 12, "principal_strains_in_the_plane_percent": [0.0, 0.0], "strain_along_the_normal_percent": 0.0, "least_angle_between_its_closest_rows_and_those_of_the_crystal_below_deg": 0, "orientation": "the lower lead's"}}, "resistance": {"by_method": {"r²SCAN": {"specific_resistance_fOhm_m2": 7.74, "conductance_per_fOhm_m2": 0.121, "perfect_crystal's_ballistic_conductance_per_fOhm_m2": 1.9, "percent_of_channels_reflected": 93.6, "change_in_the_resistance_on_every_other_k_point_percent": 1.4}, "PBEsol": {"specific_resistance_fOhm_m2": 6.66, "conductance_per_fOhm_m2": 0.1393, "perfect_crystal's_ballistic_conductance_per_fOhm_m2": 1.93, "percent_of_channels_reflected": 92.8, "change_in_the_resistance_on_every_other_k_point_percent": 0.7}, "LAK": {"specific_resistance_fOhm_m2": 8.38, "conductance_per_fOhm_m2": 0.1121, "perfect_crystal's_ballistic_conductance_per_fOhm_m2": 1.86, "percent_of_channels_reflected": 94.0, "change_in_the_resistance_on_every_other_k_point_percent": 1.8}, "PBEsol+SOC": {"no_result": "It ran out of memory."}}, "range_across_methods_as_percent_of_their_mean": 22.7, "what_it_adds_to_a_via_of_10_by_10_nm_in_r²SCAN_ohm": 77.4}, "adhesion": {"the weakest cut": {"rigid_work_of_separation_J_m2": {"r²SCAN": 3.95, "PBEsol": 4.33, "RPBE": 3.18}, "relaxed_work_of_separation_J_m2": {"r²SCAN": 3.31, "PBEsol": 3.74, "RPBE": 2.6}, "where": "The cut leaves the film whole, and tears 12 Ir from the lower lead (whose planes have 12).", "work_functions_of_the_relaxed_faces_in_r²SCAN_eV": {"lower half": 5.53, "upper half": 5.05}}, "lower Ir | TiN": {"rigid_work_of_parting_the_whole_film_from_that_lead_J_m2": {"r²SCAN": 5.48, "PBEsol": 5.6, "RPBE": 4.64}}, "TiN | upper Ir": {"rigid_work_of_parting_the_whole_film_from_that_lead_J_m2": {"r²SCAN": 4.5, "PBEsol": 4.7, "RPBE": 3.73}}}, "other_samples": [{"r²SCAN_energy_over_the_given_form_J_m2": 0.272, "r²SCAN_specific_resistance_fOhm_m2": 7.31, "r²SCAN_rigid_work_of_separation_J_m2": 4.11, "r²SCAN_relaxed_work_of_separation_J_m2": 3.73, "notes": ["The film is disordered, apart from any layering.", "The cut leaves the film whole, and tears 12 Ir from the upper lead (whose planes have 12).", "As the halves relaxed, 1 of the film's 104 atoms moved by over 0.5 Å, and the furthest went 0.9 Å."]}, {"upper_lead's_orientation": "turned by 180° about the normal from the given form's", "r²SCAN_energy_over_the_given_form_J_m2": 0.513, "r²SCAN_specific_resistance_fOhm_m2": 8.13, "r²SCAN_rigid_work_of_separation_J_m2": 3.95, "r²SCAN_relaxed_work_of_separation_J_m2": 3.66, "notes": ["The film is disordered, apart from any layering.", "The cut leaves the film whole, and tears 12 Ir from the lower lead (whose planes have 12).", "As the halves relaxed, none of the film's 104 atoms moved by over 0.5 Å, and the furthest went 0.2 Å."]}], "with_copper_for_comparison": {"Cu(111) | about 15 Å of melt-quenched TiN | Cu(111)": {"specific_resistance_fOhm_m2": {"r²SCAN": 4.85, "PBEsol": 4.56, "LAK": 5.03}, "rigid_work_of_separation_J_m2": {"r²SCAN": 2.39, "PBEsol": 2.61, "RPBE": 1.78}, "notes": ["The cut parts the whole film cleanly from the lower lead."]}}, "bonds_and_charges_in_r²SCAN": {"TiN": {"its_atoms": {"Ti": {"atoms": 52, "mean_bader_charge_e": 1.79}, "N": {"atoms": 52, "mean_bader_charge_e": -1.64}}, "their_neighbours": {"N-N": {"shortest_A": 2.39}, "N-Ti": {"shortest_A": 1.83, "within_2.59_A": {"for_each_atom": 4.8, "mean_A": 2.1}}, "N-Ir": {"shortest_A": 2.05, "within_2.54_A": {"for_each_atom": 0.1, "mean_A": 2.1}}, "Ti-N": {"shortest_A": 1.83, "within_2.59_A": {"for_each_atom": 4.8, "mean_A": 2.1}}, "Ti-Ti": {"shortest_A": 2.57, "within_3.48_A": {"for_each_atom": 7.8, "mean_A": 3.04}}, "Ti-Ir": {"shortest_A": 2.46, "within_3.43_A": {"for_each_atom": 1.1, "mean_A": 2.81}}}, "the_leads'_atoms_that_it_touches_beyond_that_range": {"Ir": {"atoms": 24, "mean_bader_charge_e": -0.34}}}, "the leads' deeper relaxed planes": {"lower Ir": {"Ir": {"atoms": 24, "mean_bader_charge_e": 0.0}}, "upper Ir": {"Ir": {"atoms": 24, "mean_bader_charge_e": 0.0}}}, "net_bader_charge_e_per_nm2": {"lower Ir": -6.2, "TiN": 10.5, "upper Ir": -4.3}}, "notes": ["The film is disordered, apart from any layering: in its most ordered slice of 16 heavy atoms, the strongest Bragg peak off the normal has 0.78 of a lattice's amplitude, against 0.71 for random places.", "Of its 52 N atoms, the lower lead bonds to 1 and the upper to 3.", "As the halves relaxed, 25 of the film's 104 atoms moved by over 0.5 Å, and the furthest went 1.3 Å."], "structure": {"about": "The relaxed slab. Its first 24 atoms and its next 24 are perfect crystal, which the lower and the upper lead continue.", "cell_A": [[9.4182, 0.0, 0.0], [-4.7091, 8.1564, 0.0], [0.0, 0.0, 49.0]], "atoms_A": [["Ir", -3.139, 5.438, 8.72], ["Ir", 1.57, 0.0, 8.72], ["Ir", 1.57, 2.719, 8.72], ["Ir", 1.57, 5.438, 8.72], ["Ir", 6.279, 0.0, 8.72], ["Ir", 6.279, 2.719, 8.72], ["Ir", -0.785, 4.078, 8.72], ["Ir", -0.785, 6.797, 8.72], ["Ir", 3.924, 1.359, 8.72], ["Ir", 3.924, 4.078, 8.72], ["Ir", 3.924, 6.797, 8.72], ["Ir", -0.785, 1.359, 8.72], ["Ir", -3.924, 6.797, 6.5], ["Ir", 0.785, 1.359, 6.5], ["Ir", 0.785, 4.078, 6.5], ["Ir", 0.785, 6.797, 6.5], ["Ir", 5.494, 1.359, 6.5], ["Ir", 5.494, 4.078, 6.5], ["Ir", -1.57, 5.438, 6.5], ["Ir", 3.139, 0.0, 6.5], ["Ir", 3.139, 2.719, 6.5], ["Ir", 3.139, 5.438, 6.5], ["Ir", 7.849, 0.0, 6.5], ["Ir", -1.57, 2.719, 6.5], ["Ir", 0.146, 1.534, 39.332], ["Ir", 0.146, 4.253, 39.332], ["Ir", 0.146, 6.972, 39.332], ["Ir", 4.855, 1.534, 39.332], ["Ir", 4.855, 4.253, 39.332], ["Ir", 4.855, 6.972, 39.332], ["Ir", 2.5, 0.174, 39.332], ["Ir", 2.5, 2.893, 39.332], ["Ir", 2.5, 5.612, 39.332], ["Ir", 7.21, 0.174, 39.332], ["Ir", 7.21, 2.893, 39.332], ["Ir", -2.209, 5.612, 39.332], ["Ir", 0.931, 0.174, 41.551], ["Ir", 0.931, 2.893, 41.551], ["Ir", 0.931, 5.612, 41.551], ["Ir", 5.64, 0.174, 41.551], ["Ir", 5.64, 2.893, 41.551], ["Ir", 5.64, 5.612, 41.551], ["Ir", -1.424, 6.972, 41.551], ["Ir", 3.285, 1.534, 41.551], ["Ir", 3.285, 4.253, 41.551], ["Ir", 3.285, 6.972, 41.551], ["Ir", 7.994, 1.534, 41.551], ["Ir", -1.424, 4.253, 41.551], ["Ir", 8.6, 1.365, 15.299], ["Ir", -0.736, 4.103, 15.369], ["Ir", -0.791, 6.764, 15.259], ["Ir", 3.952, 1.366, 15.56], ["Ir", 3.903, 4.092, 15.417], ["Ir", 3.94, 6.794, 15.486], ["Ir", 1.564, 0.055, 15.387], ["Ir", 1.571, 2.7, 15.513], ["Ir", 1.629, 5.487, 15.347], ["Ir", 1.61, 8.125, 15.474], ["Ir", 6.285, 2.728, 15.29], ["Ir", -3.143, 5.444, 15.462], ["Ir", -1.554, 2.727, 13.122], ["Ir", -1.594, 5.416, 13.112], ["Ir", 3.148, 0.02, 13.157], ["Ir", 3.142, 2.712, 13.19], ["Ir", 3.153, 5.436, 13.119], ["Ir", 3.139, 8.12, 13.114], ["Ir", 0.783, 1.358, 13.134], ["Ir", 0.807, 4.091, 13.138], ["Ir", 0.777, 6.804, 13.104], ["Ir", 5.503, 1.36, 13.147], ["Ir", 5.473, 4.09, 13.125], ["Ir", -3.913, 6.806, 13.138], ["Ir", 7.059, 4.066, 10.912], ["Ir", -2.351, 6.803, 10.92], ["Ir", 2.357, 1.361, 10.921], ["Ir", 2.359, 4.067, 10.921], ["Ir", 2.351, 6.795, 10.902], ["Ir", 7.065, 1.357, 10.918], ["Ir", 0.009, 2.718, 10.915], ["Ir", -0.001, 5.435, 10.913], ["Ir", 4.71, 0.012, 10.918], ["Ir", 4.705, 2.713, 10.917], ["Ir", 4.709, 5.438, 10.916], ["Ir", 0.002, 0.0, 10.915], ["Ir", -2.215, 5.607, 32.758], ["Ir", 2.557, 0.207, 32.67], ["Ir", 2.499, 2.927, 32.763], ["Ir", 2.497, 5.586, 32.71], ["Ir", 7.172, 0.283, 32.69], ["Ir", 7.22, 2.936, 32.726], ["Ir", 0.141, 4.254, 32.687], ["Ir", 0.166, 6.941, 32.488], ["Ir", 4.797, 1.516, 32.645], ["Ir", 4.833, 4.213, 32.554], ["Ir", 4.822, 6.935, 32.609], ["Ir", 0.163, 1.589, 32.644], ["Ir", -1.426, 4.261, 34.92], ["Ir", -1.42, 6.989, 34.894], ["Ir", 3.286, 1.539, 34.947], ["Ir", 3.292, 4.243, 34.943], ["Ir", 3.283, 6.985, 34.9], ["Ir", 8.007, 1.547, 34.904], ["Ir", 0.934, 2.878, 34.938], ["Ir", 0.928, 5.609, 34.904], ["Ir", 5.637, 0.156, 34.887], ["Ir", 5.639, 2.886, 34.91], ["Ir", 5.614, 5.611, 34.922], ["Ir", 0.922, 0.165, 34.881], ["Ir", -0.641, 2.896, 37.14], ["Ir", -0.644, 5.61, 37.13], ["Ir", 4.077, 0.168, 37.137], ["Ir", 4.082, 2.888, 37.143], ["Ir", 4.064, 5.607, 37.131], ["Ir", 8.775, 0.177, 37.123], ["Ir", 1.713, 1.521, 37.14], ["Ir", 1.71, 4.253, 37.14], ["Ir", 1.705, 6.964, 37.131], ["Ir", 6.423, 1.523, 37.131], ["Ir", 6.428, 4.249, 37.134], ["Ir", -2.993, 6.969, 37.126], ["Ti", 2.239, 1.337, 24.982], ["Ti", 0.515, 0.9, 26.91], ["N", 1.221, 2.106, 21.748], ["N", 0.521, 6.655, 30.396], ["Ti", -0.263, 3.539, 21.12], ["N", 2.385, 7.353, 28.578], ["Ti", -2.341, 7.154, 20.139], ["Ti", 5.159, 2.057, 24.846], ["Ti", -3.599, 8.084, 30.641], ["N", 7.008, 1.834, 24.133], ["N", -0.524, 6.139, 24.238], ["Ti", 0.77, 0.246, 22.489], ["Ti", -0.779, 8.06, 30.197], ["N", 6.958, 3.906, 29.686], ["N", 2.256, 5.191, 27.039], ["Ti", 2.704, 6.325, 22.637], ["Ti", 5.155, 3.77, 17.606], ["N", 5.287, 1.281, 21.62], ["N", 4.545, 3.478, 19.612], ["Ti", 1.296, 5.877, 25.222], ["N", 7.183, 3.276, 18.071], ["Ti", 5.216, 6.719, 25.367], ["N", 2.072, 2.322, 26.93], ["N", -0.261, 5.783, 26.788], ["Ti", 0.196, 1.156, 19.847], ["N", -1.992, 7.474, 18.127], ["N", 0.898, 4.211, 29.151], ["N", 3.896, 7.696, 26.504], ["N", 1.44, 8.002, 25.761], ["Ti", 2.487, 3.35, 20.178], ["N", 4.797, 3.156, 26.458], ["Ti", 5.378, 2.462, 30.383], ["N", 5.918, 5.51, 18.782], ["N", -1.607, 3.605, 26.102], ["N", 6.132, 5.598, 24.072], ["N", 8.541, 0.533, 18.276], ["Ti", -3.971, 7.164, 17.645], ["N", 7.854, 2.159, 20.654], ["N", -1.918, 7.521, 22.13], ["Ti", 3.324, 1.399, 22.282], ["Ti", 6.726, 4.011, 19.919], ["N", 3.416, 2.379, 29.607], ["N", -0.623, 2.048, 27.993], ["Ti", 6.439, 3.68, 27.525], ["Ti", -1.864, 5.446, 25.572], ["N", 5.99, 1.919, 28.426], ["N", -2.536, 7.676, 25.993], ["Ti", 1.454, 4.413, 17.594], ["Ti", -0.817, 5.093, 30.502], ["Ti", 4.692, 4.502, 23.226], ["Ti", 6.599, 1.348, 17.59], ["Ti", 0.355, 3.797, 26.98], ["Ti", 2.528, 7.11, 30.543], ["Ti", -0.68, 2.732, 24.562], ["N", 5.921, 5.563, 27.088], ["Ti", 6.863, 0.335, 20.887], ["Ti", 2.786, 4.152, 30.452], ["N", -1.125, 5.255, 20.495], ["Ti", 0.814, 6.034, 19.902], ["N", 3.483, 8.036, 22.46], ["N", -0.881, 3.742, 22.902], ["N", 1.14, 0.182, 28.603], ["N", 0.319, 0.817, 24.543], ["N", 1.272, 8.027, 19.084], ["Ti", 5.697, 5.264, 30.475], ["Ti", 7.745, 0.048, 24.574], ["Ti", 1.857, 3.566, 23.052], ["N", 2.85, 1.235, 19.984], ["N", 0.966, 2.79, 18.833], ["N", 0.116, 5.696, 18.111], ["Ti", -0.048, 7.468, 22.978], ["Ti", -0.496, 7.743, 26.008], ["Ti", -1.96, 5.475, 22.64], ["Ti", -0.137, 7.593, 17.545], ["Ti", 1.416, 2.251, 29.021], ["N", 3.94, 5.523, 29.649], ["N", 5.971, 4.307, 21.779], ["Ti", -0.459, 2.452, 17.478], ["Ti", 4.087, 1.832, 27.812], ["N", -2.165, 6.608, 29.955], ["Ti", -2.407, 7.03, 28.028], ["Ti", 2.461, 1.371, 17.787], ["Ti", 6.799, 2.57, 22.383], ["N", 6.898, 0.865, 30.706], ["N", 2.571, 5.31, 19.094], ["N", -4.161, 7.478, 20.517], ["N", 3.968, 0.653, 24.217], ["Ti", -1.754, 5.317, 17.566], ["Ti", 3.06, 3.906, 25.801], ["Ti", 2.773, 6.996, 17.838], ["Ti", 0.88, 6.091, 28.354], ["N", 3.165, 4.618, 21.764], ["N", 3.284, 5.79, 24.5], ["N", 0.329, 1.687, 30.605], ["N", 1.203, 6.843, 21.605], ["N", 3.511, 2.981, 23.97], ["Ti", 4.333, 5.411, 20.132], ["Ti", 3.737, 6.149, 27.792], ["Ti", 4.641, 1.556, 19.686], ["N", -0.621, 8.016, 28.099], ["Ti", 8.024, 2.188, 29.803], ["N", 4.466, 1.584, 17.609], ["Ti", 7.108, 0.593, 27.389], ["N", 1.09, 3.771, 24.933]]}, "run_times": ["r²SCAN relaxation of a bulk crystal, in our DFT code (1 atoms): 6 s on 8 vCPUs (AMD EPYC).", "r²SCAN relaxation of the bulk crystals on their common plane lattice, in our DFT code (1 atoms): 9 s on 8 vCPUs (AMD EPYC).", "melting and quenching of the film with the learned potentials PET-MAD-XS and PET-MAD (224 atoms): 1,440 s on 16 vCPUs (AMD EPYC).", "r²SCAN relaxation of the stack, in our DFT code, 3 runs (224 atoms): 84 to 154 s each on one H200.", "r²SCAN single point, in our DFT code, 3 runs (224 atoms): 239 to 248 s each on one H200.", "search for the weakest rigid cut with the learned potentials PET-MAD-XS and PET-MAD, 3 runs (224 atoms): 131 to 146 s each on 16 vCPUs (AMD EPYC, Intel Xeon).", "r²SCAN single point, in our DFT code, in which at least one calculation stopped for want of memory, 13 runs: 375 to 1,071 s each on 16 vCPUs (AMD EPYC, Intel Xeon, Intel Xeon 6975P-C).", "r²SCAN single point, in our DFT code, 11 runs (48 to 75 atoms): 500 to 4,916 s each on 32 vCPUs (AMD EPYC, Intel Xeon).", "r²SCAN single point, in our DFT code, in which at least one calculation stopped for want of memory, 12 runs: 630 to 3,433 s each on 32 vCPUs (AMD EPYC, AMD EPYC 9755, Intel Xeon).", "r²SCAN single point, in our DFT code, 14 runs (48 to 176 atoms): 48 to 434 s each on one H100.", "r²SCAN relaxation of one of the parted halves, in our DFT code, 3 runs (48 atoms): 124 to 218 s each on 16 vCPUs (AMD EPYC, Intel Xeon 6975P-C).", "PBEsol relaxation of a bulk crystal, in our DFT code (1 atoms): 5 s on 8 vCPUs (AMD EPYC).", "PBEsol single point, in our DFT code, 2 runs (48 atoms): 1,019 to 1,239 s each on 16 vCPUs (AMD EPYC, Intel Xeon 6975P-C).", "RPBE relaxation of a bulk crystal, in our DFT code (1 atoms): 5 s on 8 vCPUs (AMD EPYC).", "RPBE single point, in our DFT code, in which at least one calculation stopped for want of memory, 4 runs: 273 to 1,150 s each on 16 vCPUs (Intel Xeon, Intel Xeon 6975P-C, Intel Xeon Platinum 8488C).", "RPBE single point, in our DFT code, 3 runs (48 to 60 atoms): 388 to 848 s each on 32 vCPUs (AMD EPYC, AMD EPYC 9755, Intel Xeon).", "r²SCAN relaxation of one of the parted halves, in our DFT code, 2 runs (176 atoms): 2,049 to 9,851 s each on 32 vCPUs (Intel Xeon).", "PBEsol single point, in our DFT code, 5 runs (164 to 224 atoms): 73 to 101 s each on one H100.", "RPBE single point, in our DFT code, 6 runs (60 to 224 atoms): 35 to 114 s each on one H100.", "PBEsol single point, in our DFT code, in which at least one calculation stopped for want of memory: 992 s on 32 vCPUs (Intel Xeon).", "PBEsol single point, in our DFT code, in which at least one calculation stopped for want of memory, 2 runs: 735 to 1,683 s each on 60 vCPUs (AMD EPYC, Intel Xeon).", "RPBE single point, in our DFT code, in which at least one calculation stopped for want of memory: 310 s on 32 vCPUs (AMD EPYC).", "RPBE single point, in our DFT code, in which at least one calculation stopped for want of memory: 698 s on 60 vCPUs (AMD EPYC).", "r²SCAN single point, in our DFT code, 3 runs (115 to 164 atoms): 3,200 to 9,059 s each on 60 vCPUs (AMD EPYC).", "PBEsol single point, in our DFT code, in which at least one calculation stopped for want of memory, 2 runs: 295 to 448 s each on 16 vCPUs (Intel Xeon 6975P-C).", "PBEsol single point, in our DFT code, 2 runs (60 atoms): 605 to 1,509 s each on 32 vCPUs (Intel Xeon).", "r²SCAN transmission in our DFT code, 3 runs (344 atoms): 209 to 217 s each on one H200.", "PBEsol transmission in our DFT code (344 atoms): 162 s on one H200.", "LAK transmission in our DFT code (344 atoms): 212 s on one H200.", "transmission in our DFT code, with no result as it ran out of memory, 2 runs: 35 to 43 s each on one H100.", "PBEsol+SOC transmission in our DFT code, in which at least one calculation stopped for want of memory, 2 runs: 4 to 13 s each on 32 vCPUs (Intel Xeon).", "r²SCAN single point, in our DFT code, in which at least one calculation stopped for want of memory: 1,452 s on 60 vCPUs (AMD EPYC).", "r²SCAN relaxation of one of the parted halves, in our DFT code (176 atoms): 54 s on one H100."]}